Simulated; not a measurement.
{"formula": "Ga1.25Al0.75O3", "space_group": "R-3c", "property": "random alloy", "of": {"alloy": "(Ga1-xAlx)2O3", "x": 0.375}, "method": {"name": "r²SCAN on a special quasirandom cell of 120 atoms, at 0 K and without the entropy of mixing; the gap is HSE06's without spin–orbit coupling, self-consistent on one k-point, plus what a dense mesh adds in the end members, and with degenerate band edges averaged", "program": "The DFT code, and icet 4.0 for the arrangement", "known_error": "In our tests on crystals other than halides to which it gave 4 to 6 eV, HSE06 missed 14 measured band gaps by 0.4 eV on average, nearly always too narrow, and 28 edges of absorption by as much, either way; in 15 alloys, mostly of tetrahedral semiconductors, its bowing was 0.2 eV off on average."}, "notes": ["The distances are means over each shared site's 6 nearest atoms.", "The formation energy is relative to α-Ga, fcc Al and O₂ molecules.", "Our list of phases has no other structure of this formula, so none was compared.", "Coordinates of k are in the reciprocal axes of the conventional cell."], "values": {"band_gap_eV": 5.58, "band_gap_with_spin_orbit_eV": 5.58, "gap_type": "indirect", "valence_top_at": "near k = (0.17, 0.17, 0)", "conduction_bottom_at": "Γ", "least_direct_gap_eV": 5.79, "bowing_at_this_x_eV": 1.65, "end_members_gaps_in_this_structure_eV": {"Ga2O3": 4.63, "Al2O3": 8.1}, "mixing_energy_meV_per_atom": 10.4, "interaction_parameter_eV_per_shared_site": 0.111, "formation_energy_eV_per_atom": -2.523, "density_g_per_cm3": 5.6, "volume_Å3_per_atom": 9.21, "volume_above_vegards_law_percent": 0.1, "mean_nearest_neighbour_distances_Å": {"Ga–O": 1.99, "Al–O": 1.93}}, "structure": {"cell": {"a": 4.902, "c": 13.279}, "sites": [[{"Ga": 0.625, "Al": 0.375}, "12c", 0, 0, 0.1458], ["O", "18e", 0.3046, 0, 0.25]], "relaxed_in": "r²SCAN", "starting_structure": "one between the relaxed Ga2O3 and Al2O3, both begun in the structure of Ga2O3, which is a measured one from the Crystallography Open Database"}, "ground_state": {"method": "r²SCAN", "program": "dft", "energy_above_hull_meV_per_atom": 22}, "notes_on_the_results": {"notes": ["The bowing is of the gap from near k = (0.17, 0.17, 0) to Γ, which is 4.63 eV in Ga2O3 and 8.20 in Al2O3.", "Among measured and predicted phases the hull is of Ga2O3 (C2/m) and Al2O3 (R-3c), and lies 12 meV per atom below the end members in this structure, from which the mixing energy is taken.", "The structure is the supercell's average, in Ga2O3's symmetry, and the atoms lie up to 0.09 Å from its sites. A learned potential took the relaxation's first steps, and DFT finished it."]}, "run_times": {"this_property": ["r²SCAN single point, 6 runs (10 atoms): from 5 s (100 k-points, spin-polarised) to 9 s (98 k-points, spin-polarised) on 4 vCPUs, summing to 39 s.", "r²SCAN relaxation, 2 runs (10 atoms): 10 s (100 k-points, 5 steps) and 22 s (98 k-points, 4 steps) on 4 vCPUs (Intel Xeon).", "r²SCAN relaxation (120 atoms, 2×2×2 k-mesh, 6 steps): 7.3 min on 16 vCPUs (Intel Xeon).", "r²SCAN single point with band energies, 6 runs (10 atoms): from 2 s (12 k-points, bands at 3 k-points) to 9 s (98 k-points, bands at 91 k-points) on 4 vCPUs, summing to 27 s.", "r²SCAN single point with band energies (120 atoms, 1 k-point, bands at 7 k-points): 3.0 min on 16 vCPUs (Intel Xeon).", "The learned potential PET-MAD, first guess at the structure, which DFT may not use (10 atoms): 11 s on 4 vCPUs (Intel Xeon).", "The learned potential PET-MAD, relaxations of the shaken end members, with the choice of their supercell (120 atoms): 33 s on 4 vCPUs (Intel Xeon).", "HSE06 single point with band energies, 4 runs (10 atoms, bands at 3 k-points): from 12 s (4×4×4 k-mesh) to 17 s (12 k-points) on 16 vCPUs, summing to 54 s.", "icet and the learned potential PET-MAD, search for a special quasirandom structure, and its relaxation to start DFT from (120 atoms): 37 s on 4 vCPUs (AMD EPYC).", "r²SCAN+SOC single point with band energies, 2 runs (10 atoms, 12 k-points, bands at 3 k-points): 7 to 16 s each on 4 vCPUs (AMD EPYC).", "HSE06 single point with unfolded bands (120 atoms, 1 k-point, bands at 3 k-points): 20 min on 16 vCPUs (AMD EPYC).", "Together these used 8.5 vCPU-hours.", "Its runs, timed or not, include those on its pure end members."]}}